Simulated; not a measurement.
{"formula": "Zr2Ti5Ni2Zn", "space_group": "P4/mbm", "property": "relaxed structure and formation energy", "method": {"name": "r²SCAN", "program": "dft", "known_error": "On alloys and other crystals with few anions or none in our tests, it missed measured formation enthalpies by 0.05 eV per atom and volumes by 1.5% on average. Its competing phases and elements may have used any of our builds. Put on one zero, their energies agreed within 0.13 meV per atom in nine of ten, but about one magnetic run in fifty ended in another state."}, "notes": ["A learned potential took the relaxation's first steps, and DFT finished it. No distortion of lower symmetry was looked for, except any that an order of spins or orbitals brings, so the crystal may be unstable against one.", "The hull is built from a list of measured and predicted phases of these elements, in the same method. Most of those were relaxed by a learned potential and then loosely by DFT, which in a few left the potential's cell as it was.", "In our tests the cohesive energies of 22 transition metals missed by 0.4 eV per atom on average, and a compound carries its elements' errors in proportion.", "The states at the Fermi level are averaged over about 0.1 eV.", "A label such as Ti1 counts that element's sites, in the structure's order.", "Our list of phases has no other structure of this formula, so none was compared."], "values": {"formation_energy_eV_per_atom": -0.205, "energy_above_hull_meV_per_atom": 39, "cohesive_energy_eV_per_atom": 4.76, "band_gap_eV": 0.0, "states_at_fermi_level_per_eV_per_atom": 0.98, "unenhanced_sommerfeld_coefficient_mJ_per_K2_per_mol_of_atoms": 2.31, "density_g_per_cm3": 5.96, "volume_Å3_per_atom": 16.84, "magnetic_order": "none", "dimensions_of_bonding": 3, "is_polar": false, "nearest_neighbours_Å": {"Ti–Ni": 2.43, "Ti–Zn": 2.7, "Zr–Ni": 2.89}, "neighbours": {"Zr": "3 Ni (1 at 2.89 and 2 at 3.19 Å), 10 Ti (2 at 3.03, 4 at 3.16 and 4 at 3.17 Å) and 2 Zr at 3.13 Å", "Ti1": "4 Ni at 2.43 Å, 4 Zr at 3.03 Å and 6 Ti (2 at 3.13 and 4 at 3.14 Å)", "Ti2": "2 Ni at 2.46 Å, 2 Zn at 2.70 Å, 5 Ti (2 at 3.11, 2 at 3.13 and 1 at 3.14 Å) and 4 Zr (2 at 3.16 and 2 at 3.17 Å)", "Ni": "6 Ti (2 at 2.43 and 4 at 2.46 Å), 3 Zr (1 at 2.89 and 2 at 3.19 Å) and 2 Ni at 3.13 Å", "Zn": "8 Ti at 2.70 Å and 2 Zn at 3.13 Å"}, "shortest_distances_of_other_pairs_Å": {"Zr–Zn": 3.82}, "lowest_mixture_of_other_formulas": [{"formula": "ZrTiNi", "space_group": "Pnma", "share_of_atoms": 0.45, "formation_energy_eV_per_atom": -0.313, "structure_is_by_analogy": true}, {"formula": "Ti4NiZn", "space_group": "P4/mmm", "share_of_atoms": 0.3, "formation_energy_eV_per_atom": -0.236, "structure_is_from": "OQMD"}, {"formula": "Ti", "share_of_atoms": 0.15}, {"formula": "ZrZn", "space_group": "Pm-3m", "share_of_atoms": 0.1, "formation_energy_eV_per_atom": -0.322, "structure_is_from": "the Materials Project"}], "energy_above_that_mixture_meV_per_atom": 39}, "structure": {"cell": {"a": 10.376, "c": 3.129}, "sites": [["Zr", "4g", 0.177, 0.677, 0], ["Ti", "2c", 0, 0.5, 0.5], ["Ti", "8j", 0.0587, 0.2036, 0.5], ["Ni", "4g", 0.3736, 0.8736, 0], ["Zn", "2a", 0, 0, 0]], "relaxed_in": "r²SCAN", "before_relaxation": {"source": "a calculated one from the Alexandria database", "space_group": "P4/mbm", "cell": {"a": 10.399, "c": 3.161}, "sites": [["Zr", "4g", 0.1767, 0.6767, 0], ["Ti", "2c", 0, 0.5, 0.5], ["Ti", "8j", 0.0587, 0.204, 0.5], ["Ni", "4g", 0.3737, 0.8737, 0], ["Zn", "2a", 0, 0, 0]]}}, "notes_on_the_results": {"notes": ["The formation energy is relative to ω-Zr (lower in r²SCAN than its usual form), ω-Ti (lower in r²SCAN than its usual form), ferromagnetic fcc Ni and hcp Zn.", "No lower state came from starting with parallel or opposed spins."]}, "run_times": {"relaxation_and_ground_state": ["The learned potential PET-OMat, first guess at the structure, which DFT may not use (20 atoms): 8 s on 4 vCPUs (AMD EPYC).", "r²SCAN single point, 2 runs (20 atoms): 27 s (108 k-points, light settings) and 48 s (32 k-points, spin-polarised) on 4 vCPUs (Intel Xeon).", "r²SCAN single point, 18 runs: from 19 s (20 atoms, 108 k-points, spin-polarised, light settings) to 64 s (40 atoms, 54 k-points, spin-polarised, light settings) on 16 vCPUs (Intel Xeon), summing to 8.6 min.", "r²SCAN relaxation (20 atoms, 108 k-points, 5 steps): 29 s on 16 vCPUs (Intel Xeon).", "r²SCAN single point with band energies (20 atoms, 126 k-points, bands at 96 k-points): 26 s on 16 vCPUs (Intel Xeon).", "Together these used 2.6 vCPU-hours."]}}